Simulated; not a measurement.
{"formula": "La6CoCu2", "space_group": "P2_1/c", "property": "relaxed structure and formation energy", "method": {"name": "r²SCAN", "program": "dft", "known_error": "On alloys and other crystals with few anions or none in our tests, it missed measured formation enthalpies by 0.05 eV per atom and volumes by 1.5% on average. Its competing phases and elements may have used any of our builds. Put on one zero, their energies agreed within 0.13 meV per atom in nine of ten, but about one magnetic run in fifty ended in another state."}, "notes": ["A learned potential took the relaxation's first steps, and DFT finished it. No distortion of lower symmetry was looked for, except any that an order of spins or orbitals brings, so the crystal may be unstable against one.", "The hull is built from a list of measured and predicted phases of these elements, in the same method. Most of those were relaxed by a learned potential and then loosely by DFT, which in a few left the potential's cell as it was.", "In our tests the cohesive energies of 22 transition metals missed by 0.4 eV per atom on average, and a compound carries its elements' errors in proportion.", "The states at the Fermi level are averaged over about 0.1 eV.", "A label such as La1 counts that element's sites, in the structure's order.", "The formation energy is relative to double hcp La, ferromagnetic fcc Co (lower in r²SCAN than its usual form) and fcc Cu.", "Our list of phases has no other structure of this formula, so none was compared.", "r²SCAN puts the magnetic metals Cr, Fe and Co too low in energy beside many of their compounds, so one that has been made can seem unstable, most of all where that element is among its competing phases. In our tests, the formation energies of CoSb, Co₂P, Zr₂Co, HfCo₂, FeGe, FeSi and Cr₃Si lay about 0.1 to 0.2 eV per atom above measured ones, but those of Pt's alloys with Cr or Fe (CrPt₃, FePt, FePt₃ and Fe₃Pt) lay about as far below."], "structure": {"cell": {"a": 6.959, "b": 7.312, "c": 12.259, "beta": 120.45}, "sites": [["La", "4e", 0.1152, 0.0419, 0.2565], ["La", "4e", 0.2469, 0.6976, 0.0717], ["La", "4e", 0.3641, 0.1952, 0.0648], ["Co", "2a", 0, 0, 0], ["Cu", "4e", 0.3177, 0.0881, 0.768]], "relaxed_in": "r²SCAN", "before_relaxation": {"source": "a calculated one from the Alexandria database", "space_group": "P2_1/c", "cell": {"a": 6.882, "b": 7.416, "c": 12.19, "beta": 120.22}, "sites": [["La", "4e", 0.1136, 0.0388, 0.2546], ["La", "4e", 0.2385, 0.6873, 0.0676], ["La", "4e", 0.3722, 0.1923, 0.0634], ["Co", "2a", 0, 0, 0], ["Cu", "4e", 0.324, 0.0989, 0.7675]]}}, "values": {"formation_energy_eV_per_atom": -0.039, "energy_above_hull_meV_per_atom": 61, "cohesive_energy_eV_per_atom": 4.05, "band_gap_eV": 0.0, "states_at_fermi_level_per_eV_per_atom": 0.95, "unenhanced_sommerfeld_coefficient_mJ_per_K2_per_mol_of_atoms": 2.23, "density_g_per_cm3": 6.3, "volume_Å3_per_atom": 29.87, "magnetic_order": "none", "dimensions_of_bonding": 3, "is_polar": false, "nearest_neighbours_Å": {"La–Co": 2.66, "La–Cu": 2.97}, "neighbours": {"La1": "1 Co at 2.84 Å, 2 Cu at 3.02 and 3.03 Å and 10 La at 3.73 to 4.04 Å", "La2": "1 Co at 2.66 Å, 2 Cu at 3.03 and 3.08 Å and 9 La at 3.74 to 4.00 Å", "La3": "1 Co at 2.66 Å, 3 Cu (1 at 2.97, 1 at 3.10 and 1 at 3.57 Å) and 10 La at 3.73 to 4.16 Å", "Co": "6 La (4 at 2.66 and 2 at 2.84 Å) [octahedron, angles 85 to 95°]", "Cu": "7 La (6 at 2.97 to 3.10 and 1 at 3.57 Å)"}, "lowest_mixture_of_other_formulas": [{"formula": "La4Co", "space_group": "I4_1/amd", "share_of_atoms": 0.556, "formation_energy_eV_per_atom": -0.05, "structure_is_from": "Alexandria"}, {"formula": "LaCu", "space_group": "Pnma", "share_of_atoms": 0.444, "formation_energy_eV_per_atom": -0.162, "structure_is_from": "the Materials Project"}], "energy_above_that_mixture_meV_per_atom": 61}, "notes_on_the_results": {"notes": ["No lower state came from starting with parallel or opposed spins."]}, "run_times": {"relaxation_and_ground_state": ["The learned potential PET-OMat, first guess at the structure, which DFT may not use (18 atoms): 7 s on 4 vCPUs (AMD EPYC).", "r²SCAN single point (18 atoms, 24 k-points, spin-polarised): 3.1 min on 4 vCPUs (Intel Xeon).", "r²SCAN single point, 13 runs (18 atoms): from 17 s (60 k-points, light settings) to 1.9 min (60 k-points, spin-polarised, light settings) on 16 vCPUs (Intel Xeon), summing to 13 min.", "r²SCAN relaxation (18 atoms, 72 k-points, 7 steps): 1.8 min on 16 vCPUs (Intel Xeon).", "r²SCAN single point with band energies (18 atoms, 90 k-points, bands at 159 k-points): 74 s on 16 vCPUs (Intel Xeon).", "Together these used 4.4 vCPU-hours."]}}